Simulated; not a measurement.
{"formula": "C10H9Mo2N3O8", "space_group": "P-1", "property": "spin–orbit splittings at the band edges", "method": {"name": "r²SCAN with spin–orbit coupling", "program": "dft", "known_error": "In our tests on 11 semiconductors with no atom heavier than tellurium, r²SCAN's split-off energies were typically 5% under the measured ones (in Carrier and Wei, arXiv:cond-mat/0403409), while its gaps are usually too narrow, and its spin splittings have had only one test against measurement (Sakano et al., arXiv:1205.3005)."}, "notes": ["The bands, and so the gap, were made self-consistent with spin–orbit coupling, with no atom moved.", "The crystal has an inversion, which with time reversal keeps every level twofold, so no band's spins are split.", "Coordinates of k are in the reciprocal axes of the conventional cell.", "The remaining notes are on the crystal's structure and ground state.", "The gap in r²SCAN+rVV10 is typically 20 to 30% too narrow, by our tests."], "caution": "The crystal's structure or ground state is in some doubt; see the notes after the results.", "values": {"r²SCAN_gap_without_the_coupling_eV": 2.76, "r²SCAN_gap_with_the_coupling_eV": 2.76, "valence_top_at": "zone-boundary point k = (0.5, −0.5, 0)", "conduction_bottom_at": "Γ", "valence_spin_splitting_meV": 0, "valence_spin_splitting_coefficient_α_eV_Å": 0, "conduction_spin_splitting_meV": 0, "conduction_spin_splitting_coefficient_α_eV_Å": 0}, "structure": {"cell": {"a": 7.308, "b": 8.404, "c": 11.225, "alpha": 99.03, "beta": 93.69, "gamma": 98.53}, "sites": [["Mo", "2i", 0.0909, 0.3803, 0.3876], ["Mo", "2i", 0.4002, 0.5665, 0.6283], ["C", "2i", 0.124, 0.2748, 0.8324], ["C", "2i", 0.1396, 0.3065, 0.9567], ["C", "2i", 0.1595, 0.1239, 0.7751], ["C", "2i", 0.2114, 1.0108, 0.8427], ["C", "2i", 0.2247, 0.0475, 0.9687], ["C", "2i", 0.2714, 0.9408, 0.051], ["C", "2i", 0.3004, 0.7524, 0.412], ["C", "2i", 0.3195, 0.783, 0.0279], ["C", "2i", 0.3516, 0.7442, 0.1412], ["C", "2i", 0.3571, 0.9013, 0.3538], ["O", "2i", 0.0305, 0.199, 0.4352], ["O", "2i", 0.0717, 0.3313, 0.2331], ["O", "2i", 0.1321, 0.5246, 0.5824], ["O", "2i", 0.1817, 0.6388, 0.3551], ["O", "2i", 0.3561, 0.4121, 0.4326], ["O", "2i", 0.3785, 0.7586, 0.5165], ["O", "2i", 0.4091, 0.3873, 0.68], ["O", "2i", 0.424, 0.7079, 0.7564], ["N", "2i", 0.1883, 0.1944, 0.0202], ["N", "2i", 0.2724, 0.9935, 0.1701], ["N", "2i", 0.3212, 0.873, 0.2229], ["H", "2i", 0.081, 0.3631, 0.7808], ["H", "2i", 0.114, 0.4181, 1.0108], ["H", "2i", 0.1451, 0.095, 0.677], ["H", "2i", 0.1875, 0.2188, 0.1128], ["H", "2i", 0.2415, 0.8942, 0.7999], ["H", "2i", 0.2799, 0.9976, 0.3895], ["H", "2i", 0.333, 0.7115, 0.9412], ["H", "2i", 0.396, 0.6392, 0.171], ["H", "2i", 0.5044, 0.9468, 0.3792]], "relaxed_in": "r²SCAN+rVV10", "starting_structure": "a measured one from the Crystallography Open Database"}, "ground_state": {"method": "r²SCAN+rVV10", "program": "dft", "energy_above_hull_meV_per_atom": 199, "magnetic_order": "none"}, "notes_on_the_results": {"notes": ["Without the coupling, neither edge is a threefold level that lies clear of the other bands, so no split-off energy is given.", "The remaining notes are on the crystal's structure and ground state.", "The crystal's relaxation moved far from the starting structure."]}, "run_times": {"this_property": ["r²SCAN single point, 2 runs (64 atoms): 12 s (18 k-points) and 32 s (72 k-points) on 16 vCPUs (AMD EPYC).", "r²SCAN single point with band energies, 3 runs (64 atoms, 18 k-points): from 19 s (bands at 30 k-points) to 39 s (bands at 95 k-points) on 16 vCPUs (AMD EPYC), summing to 82 s.", "r²SCAN+SOC single point with band energies (64 atoms, 18 k-points, with a search for the band edges over many further k-points): 50 s on 16 vCPUs (AMD EPYC).", "Together these used 47 vCPU-minutes."]}}